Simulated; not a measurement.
{"formula": "PtSnTe", "space_group": "Pca2_1", "property": "point defect", "of": {"defect": "As on Te's site"}, "method": {"name": "HSE06 supercell at one k-point, with the atoms held where r²SCAN left them after a search in PBEsol, and corrected for its size", "program": "VASP 6.6.1, with our DFT code for the band gap and the permittivities, and pydefect 0.10.1 for the correction", "known_error": "Only two deep acceptors' levels were checked, which were 0.06 and 0.13 eV deeper than measured; those tests had no host whose gap r²SCAN closes."}, "notes": ["Charges from +1 to −1 were calculated, in a supercell of 48 atoms whose images lie 11.3 Å apart. There, at one mean-value k-point, away from Γ, VASP relaxed eight defect structures with PBEsol, and then, with r²SCAN, the best at each charge that the defect held. A relaxation stops, often at its first step in the second functional, once it is predicted to gain under 4 meV more in the first or 8 meV in the second, and that gain is counted. One that runs out of steps may have up to 50 meV left. The size correction (after Kumagai and Oba) uses a static permittivity of 29 to 30 by axis, from our DFT code's perturbation theory with r²SCAN. That functional gives this crystal a direct gap of only 0.25 eV, so the permittivity is a rough one, from a coarse k-mesh that avoids the points of high symmetry.", "This method can miss carriers that trap themselves on low-spin Co in its oxides, so it may miss one on Pt here, and a shallow level may in truth be deep.", "A shallow level's depth isn't the hybrid's own, since the model takes its mass and permittivity from the study in r²SCAN."], "caution": "Some of these results are doubtful; see the notes after them.", "values": {"host_band_gap_eV": 0.17, "stable_charges": [0, -1], "transition_levels": [{"charges": "0/-1", "above_valence_band_eV": 0.0, "below_conduction_band_eV": 0.17, "kind": "shallow acceptor"}]}, "structure": {"cell": {"a": 6.542, "b": 6.567, "c": 6.528}, "sites": [["Pt", "4a", 0.0043, 0.2452, 0], ["Sn", "4a", 0.1286, 0.1189, 0.37], ["Te", "4a", 0.1247, 0.6287, 0.1229]], "relaxed_in": "r²SCAN", "starting_structure": "a calculated one from the Materials Cloud three-dimensional crystals database, as copied in the data set Massive Atomic Diversity"}, "ground_state": {"method": "r²SCAN", "program": "our DFT code", "energy_above_hull_meV_per_atom": 0, "magnetic_order": "none"}, "notes_on_the_results": {"notes": ["VASP then ran HSE06 on two of the defect's structures and on the perfect cell, with the atoms held. Those are the states that were stable in r²SCAN or might become so, and the hybrid hasn't tested any other charge. The valence-band top is the perfect cell's highest level, moved by r²SCAN's step from its k-point to the true top, and the gap of 0.2 eV is HSE06's by our DFT code. Spin–orbit coupling is left out, and may narrow that gap by up to a few tenths of an eV.", "As the Fermi level rises through the gap, the defect's charge goes from 0 to −1. (0/−1) is shallow: no deeper state of its hole was found, and a hydrogen-like model with a calculated band mass of 0.26 free-electron masses binds it by under 0.01 eV. No positive state was found to be stable in the gap.", "Counting from the valence-band top, the study from r²SCAN's energies, in the same gap, has (0/−1) shallow, under 0.01 eV from the valence-band top by a hydrogen-like model.", "At a charge of −1, it has 3 Pt at 2.63 to 2.66 Å and 1 Sn at 2.69 Å, where Te had 3 Pt at 2.73 to 2.76 Å and 1 Sn at 2.87 Å.", "In HSE06 some of the charge is in a band at a charge of 0, so that state is left out.", "These further numbers aren't settled. A state at a charge of 0 isn't counted, since some of the charge is in a band. If it is counted, then by HSE06's own states, at 0 and −1, (0/−1) lies 0.08 eV above the valence-band top. The energy of so spread a hole depends on the cell. At its one k-point, the perfect crystal's highest filled level lies 0.16 eV below the valence-band top, and the hole gains up to 0.12 eV by exchange with itself.", "With so narrow a gap in r²SCAN the bands are far from parabolic, so the band mass is rough, and so is a shallow level's depth. Only the nearest neighbours are listed, so longer bonds may be left out.", "Another form of this crystal is 4 meV per atom lower, so this one may be unstable to a distortion that this supercell can't hold.", "The remaining notes are on the crystal's structure and ground state.", "Without spin–orbit coupling, a narrow gap in r²SCAN of a compound of Sb, Te, Hg or Tl can be too wide as well as too narrow."]}, "run_times": {"this_property": ["Our DFT code, r²SCAN single point (12 atoms, 36 k-points): 12 s on 4 vCPUs (AMD EPYC).", "Our DFT code, HSE06 single point with band energies, 3 runs (12 atoms, 54 k-points): from 5.0 min (bands at 6 k-points) to 7.9 min (bands at 9 k-points) on 16 vCPUs (Intel Xeon), summing to 20 min.", "Our DFT code, HSE06 single point (12 atoms, 54 k-points): 2.0 min on 16 vCPUs (Intel Xeon).", "Our DFT code, r²SCAN single point with band energies (12 atoms, 5×5×5 k-mesh, bands at 4 k-points): 37 s on 4 vCPUs (Intel Xeon).", "Our DFT code, r²SCAN DFPT permittivity and Born charges with their ground state (12 atoms, 36 k-points): 6.2 min on 16 vCPUs (Intel Xeon).", "Our DFT code, r²SCAN DFPT Γ-point phonons with their ground state (12 atoms, 36 k-points): 28 min on 16 vCPUs (Intel Xeon).", "pydefect, finite-size charge corrections, 8 runs: 2 to 3 s each on 4 vCPUs, summing to 18 s.", "Its runs, timed or not, include those on the perfect crystal, and the semilocal search for the defect's structures."]}}